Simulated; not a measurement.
{"formula": "BaPdSe2", "space_group": "Cmcm", "property": "band gap under pressure", "method": {"name": "r²SCAN+rVV10, from cells of slightly less and more volume with the shape and atoms relaxed, at 0 K", "program": "dft", "known_error": "In our tests of r²SCAN on nine mostly stiff crystals without moments, the gap's dE/d ln V was on average 1.0 eV from the measured one and its dE/dP 7 meV per GPa, though a soft crystal's error per GPa can be many times that."}, "caution": "The crystal's structure or ground state is in some doubt; see the notes after the results.", "structure": {"cell": {"a": 7.083, "b": 11.057, "c": 5.739}, "sites": [["Ba", "4c", 0, 0.3513, 0.25], ["Pd", "4a", 0, 0, 0], ["Se", "8g", 0.2401, 0.1004, 0.25]], "relaxed_in": "r²SCAN+rVV10", "starting_structure": "a calculated one from the Alexandria database"}, "values": {"gap_slope_with_pressure_meV_per_GPa": -100, "gap_slope_with_log_volume_eV": 4.22, "least_direct_gap_slope_with_log_volume_eV": 4.19, "hydrostatic_bulk_modulus_GPa": 42.1}, "ground_state": {"method": "r²SCAN+rVV10", "program": "dft", "energy_above_hull_meV_per_atom": 32, "band_gap_eV": 0.23, "magnetic_order": "none"}, "notes_on_the_results": {"notes": ["With 1% less and more volume (steps of 0.01 in ln V), and the shape and atoms relaxed, the pressure changes by +0.42 and −0.42 GPa, which is a bulk modulus of 42.1 GPa. Each 1% of volume changes a by 0.31%, b by 0.30% and c by 0.39%.", "The r²SCAN+rVV10 gap changes by −43 meV when squeezed and by +41 meV when stretched, so dE/d ln V is 4.22 eV and dE/dP is −100.3 meV per GPa.", "The least direct gap changes by −43 meV when squeezed and by +41 meV when stretched, so its dE/d ln V is 4.19 eV and its dE/dP is −99.6 meV per GPa.", "The remaining notes are on the crystal's structure and ground state.", "In r²SCAN+rVV10, a gap as narrow as this crystal's is often half the real one, or less."]}, "run_times": {"this_property": ["r²SCAN+rVV10 relaxation in a fixed cell, 6 runs (8 atoms, 192 k-points): from 8 s (2 steps) to 15 s (4 steps) on 16 vCPUs (AMD EPYC), summing to 69 s.", "r²SCAN+rVV10 single point with band energies, 3 runs (8 atoms, 96 k-points): from 9 s (bands at 99 k-points) to 10 s (bands at 116 k-points) on 16 vCPUs (AMD EPYC), summing to 28 s.", "Together these used 26 vCPU-minutes."]}}